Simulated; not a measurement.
{"formula": "B6O", "space_group": "R-3m", "property": "doping limits", "method": {"name": "r²SCAN supercells of the charged native defects, at one k-point, corrected for their size, and set against HSE06's band edges", "program": "VASP 6.6.1, with our DFT code for the band edges and the permittivity, and pydefect 0.10.1 for the correction", "known_error": "Where two crystals' limits differed by 0.75 eV or more, the one with the lower value had reached the higher measured carrier density in 26 of 26 p-type pairs, mostly against three oxides, and 36 of 47 n-type ones, and in wide gaps the limits can be too hopeful by 0.7 eV or more."}, "notes": ["The limits are from vacancies of B and O; interstitial B and O; the antisites B on O and O on B. Net charges are in brackets, with any spin. The elements' usual charges are no guide here, so each is taken with its electrons paired at growing charges of both signs, up to one that is too great for it, and beyond 4 only as far as its ions' full charges lead. Unpaired electrons are tried where one of those states has a level for them. A listed state needn't be the defect's stable one anywhere in the gap, and at a high charge may include carriers that the host traps beside it. A defect that rebuilds its bonds in a way that wasn't calculated may cost less, which would make a limit too hopeful. The supercell has 112 atoms, and its images lie 10.3 Å apart. There, at one mean-value k-point, away from Γ, VASP relaxed 103 defect structures with PBEsol, and then, with r²SCAN, each defect's best at each charge that it held. A relaxation stops, often at its first step in the second functional, once it is predicted to gain under 4 meV more in the first or 8 meV in the second, and that gain is counted. One that runs out of steps may have up to 50 meV left. The size correction (after Kumagai and Oba) uses a static permittivity of 6.2 to 6.3 by axis.", "A limit is the Fermi level at which the first of these native defects costs nothing, and says nothing of whether a dopant dissolves or is shallow.", "The remaining notes are on the crystal's structure and ground state.", "The gap in r²SCAN is typically 20 to 30% too narrow, by our tests."], "caution": "Some of these results are doubtful; see the notes after them.", "structure": {"cell": {"a": 5.372, "c": 12.28}, "sites": [["B", "18h", 0.1105, 0.8895, 0.3875], ["B", "18h", 0.1581, 0.8419, 0.1404], ["O", "6c", 0, 0, 0.1218]], "relaxed_in": "r²SCAN", "starting_structure": "a measured one from the Crystallography Open Database"}, "values": {"host_band_gap_eV": 2.81, "p_type_limit_above_valence_band_eV": -1.33, "n_type_limit_below_conduction_band_eV": -1.21, "growth_for_these_limits": "the best for each doping"}, "ground_state": {"method": "r²SCAN", "program": "our DFT code", "energy_above_hull_meV_per_atom": 0, "magnetic_order": "none"}, "notes_on_the_results": {"notes": ["Aligned by the mean electrostatic potential, HSE06's valence-band top lies 0.47 eV below r²SCAN's, and its conduction-band bottom 0.22 eV above r²SCAN's, whose gap is 2.12 eV with the supercell's settings. The chemical potentials are bounded by the crystal's competing phases, calculated in our DFT code with r²SCAN at 0 K, and by O₂ at 1000 K and 1 bar, with free energies from CODATA and the NIST-JANAF tables. Any lower form of its own formula is ignored.", "p-type limit: −1.33 eV, counted from the valence-band top into the gap, and so inside the band. Only with the Fermi level there would interstitial B (3+) cost nothing. This is in the growth that favours p-type doping most, with chemical potentials, counted from the elements at 0 K, of −0.19 eV for B and −4.11 eV for O, in equilibrium with solid B₂O₃ from the Materials Project.", "In that growth, with the Fermi level at the valence-band top, the formation energies, in the order in which the donors would pin it, are 3.99 eV for interstitial B (3+), 5.28 eV for the B vacancy (3+), 3.65 eV for interstitial B (2+, spin 1/2), 6.27 eV for O on B (3+), 4.44 eV for the B vacancy (2+, spin 1/2), 5.22 eV for O on B (2+, spin 1/2), 2.91 eV for B on O (+), 4.27 eV for the B vacancy (+), 4.74 eV for interstitial B (+) and 4.85 eV for O on B (+). Where a defect costs more at a greater charge, by these energies it never takes that charge with the Fermi level in the gap. Interstitial B (3+) has 6 B at 1.70 to 1.96 Å.", "n-type limit: −1.21 eV, counted from the conduction-band bottom into the gap, and so inside the band. Only with the Fermi level there would B on O (−) cost nothing. This is in the same growth.", "In that growth, with the Fermi level at the conduction-band bottom, the formation energies, in the order in which the acceptors would pin it, are 1.21 eV for B on O (−), 5.04 eV for the B vacancy (3−), 3.62 eV for the B vacancy (2−, spin 1/2), 4.10 eV for the O vacancy (2−), 2.42 eV for the O vacancy (−, spin 1/2), 8.81 eV for O on B (3−), 3.38 eV for the B vacancy (−), 7.37 eV for O on B (2−, spin 1/2), 5.69 eV for O on B (−), 7.93 eV for interstitial B (−), 19.45 eV for interstitial O (2−) and 18.37 eV for interstitial O (−, spin 1/2). Where a defect costs more at a greater charge, by these energies it never takes that charge with the Fermi level in the gap. B on O (−) has 3 B at 1.59 Å, where O had 3 B at 1.49 Å.", "HSE06 often falls short in a gap this wide. DD-RSH-CAM, a hybrid whose exact exchange follows the crystal's screening in r²SCAN, puts the band edges 3.1 eV apart, by our DFT code and without spin–orbit coupling. In oxides that is often 0.5 eV or more too wide. With its edges in place of HSE06's, the same defects would give a p-type limit of −1.17 eV and an n-type limit of −1.03 eV. In our tests on four oxides and nitrides, published n-type limits lay within about 0.2 eV of DD-RSH-CAM's, and three p-type ones between the two hybrids'.", "The O vacancy (2+), the O vacancy (+), interstitial O (2+), interstitial O (4+), interstitial O (+), interstitial O (3+), B on O (3+) and B on O (2+) are left out, since each doesn't hold that charge here, and takes electrons from the valence band or from distant atoms. The O vacancy (4−), the O vacancy (3−), interstitial B (3−), interstitial B (2−), interstitial O (4−), interstitial O (3−), B on O (3−), B on O (2−), O on B (5−) and O on B (4−) are left out, since each doesn't hold that charge here, and gives electrons to the conduction band or to distant atoms. Whether a defect holds a charge was tested only in PBEsol or r²SCAN, so a state that is left out might be held with the Fermi level between r²SCAN's band edge and HSE06's. Both limits lie beyond r²SCAN's own band edges, so such a state could pin the Fermi level sooner. A hole or an electron in a wide orbital that is made of a band's own states is taken to move with that band's edge from r²SCAN to HSE06. The formation energies above include that change, which is 0.44 eV for the O vacancy (2−). Far inside a band, a charge state that wasn't calculated can form first. So may one that the defect doesn't hold at the band's edge. Such a limit can therefore be too hopeful, by up to about 1 eV."]}, "run_times": {"this_property": ["Our DFT code, r²SCAN single point (14 atoms, 108 k-points): 3 s on 4 vCPUs (AMD EPYC 9R45).", "Our DFT code, HSE06 single point with band energies (14 atoms, 108 k-points, bands at 2 k-points): 18 s on 16 vCPUs (AMD EPYC).", "Our DFT code, r²SCAN single point with band energies (14 atoms, 6×6×6 k-mesh, bands at 4 k-points): 3 s on 4 vCPUs (AMD EPYC 9R45).", "Our DFT code, r²SCAN DFPT Γ-point phonons, permittivity and Born charges with their ground state (14 atoms, 175 k-points, further k-points of its own for the field's response): 12 s on 16 vCPUs (AMD EPYC).", "pydefect, finite-size charge corrections, 127 runs: 1 to 3 s each on 4 vCPUs (AMD EPYC), summing to 4.7 min.", "Our DFT code, r²SCAN DFPT permittivity and Born charges with their ground state (14 atoms, 175 k-points, further k-points of its own for the field's response): 17 s on 4 vCPUs (Intel Xeon 6975P-C).", "Our DFT code, RPA@r²SCAN dielectric matrix at one q-point with its ground state (14 atoms, 9 k-points, 918 empty bands, 150 eV screening cutoff): 4 s on 16 vCPUs (AMD EPYC).", "Our DFT code, DD-RSH-CAM single point (14 atoms, 108 k-points): 14 s on 16 vCPUs (AMD EPYC).", "Our DFT code, DD-RSH-CAM's screened stand-in single point with band energies (14 atoms, 108 k-points, bands at 2 k-points): 27 s on 16 vCPUs (AMD EPYC).", "Its runs, timed or not, include those on the perfect crystal, and any on an element, but not those behind its hull of competing phases."]}}